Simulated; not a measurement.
{"material": "amorphous Si₃₀Ge₁₉S₃₇Te₁₄", "family": "infrared chalcogenide glasses", "design": {"base": "S", "second": "Ge", "second_percent": 19, "third": "Si", "third_percent": 30, "fourth": "Te", "fourth_percent": 14}, "nominal_atomic_percent": {"Ge": 19.0, "S": 37.0, "Si": 30.0, "Te": 14.0}, "method": "One cell of this glass, which learned potentials quenched from the melt and DFT then relaxed. One cell's values scatter about the glass's. The melts were cooled under a load, which was chosen to bring six trial glasses near their measured densities. So fast a quench leaves more disorder than a real glass has, and the composition may really crystallise or unmix. VASP then calculated the cells in r²SCAN+rVV10 at one k-point, without spin. A learned potential proposes how the ions follow a strain or a field, and directions in which it slides are pinned. That can leave one cell's modulus a fifth too high. The moduli are Voigt's averages, an upper bound. Neighbours are counted within 0.4 Å of the sum of their covalent radii but not across four-membered rings, and their means are over the atoms. The mean bond length averages each kind of bond's median. The formation energy is from the elements' crystals and molecules, with no correction. The electrons' responses are plain r²SCAN's. The spectrum is of independent electrons on a finer mesh, with the empty bands raised by HSE06's shift. Tauc's line is fitted where α is 100,000 to 400,000 per cm. The index is at 1550 nm, from that spectrum alone. The index leaves out the defects' absorption, below the Tauc gap or under 0.25 eV in r²SCAN. A nearly gapless cell's index can be a fifth from the others'.", "check_against_measurements": {"summary": "Against measurements on chalcogenide films and glasses, this method's mean error, and its root-mean-square error in a change, were: density 3% low and 4% (32 cases, and 1 with no value); Young's modulus 14% low and 20% (32 cases); index 7% high and 11% (18 cases); dielectric constant κ 4% high and 24% (8 cases, and 2 with no value); Tauc gap 22% low and 29% (27 cases). Over amorphous materials of all sorts, they were 1% high and 2% for 50 bond lengths, and 1% high and 13% for 53 coordination numbers. Between like materials the Tauc gap did no better than predicting no change. There were too few cases to judge dielectric constant κ. No formation energy or thermal conductivity was compared.", "properties": {"density": {"bar": "met", "least_change_taken_as_resolved": "10%"}, "Young's modulus": {"bar": "missed, with an error in a change of 20%, against a bar of 13% and 44% for predicting no change", "least_change_taken_as_resolved": "22%"}, "refractive index": {"bar": "missed, with an error in a change of 11%, against a bar of 3.5% and 22% for predicting no change", "least_change_taken_as_resolved": "13%"}, "mean bond length": {"bar": "missed, with an error in a change of 2.7% among films, against a bar of 2% and 22% for predicting no change", "least_change_taken_as_resolved": "4%"}, "mean coordination number": {"bar": "missed, with an error in a change of 13% (15% among films), against a bar of 10% and 69% for predicting no change", "least_change_taken_as_resolved": "17%"}}, "failed": {"Tauc gap, between like materials": "an error in a change of 29%, against a bar of 9% and 24% for predicting no change"}}, "atoms_in_the_cell": {"Ge": 19, "S": 37, "Si": 30, "Te": 14}, "density_g_per_cm3": 3.065, "youngs_modulus_gpa": 23.25, "mean_coordination": 2.98, "mean_bond_length_angstrom": 2.354, "formation_energy_ev_per_atom": -0.253, "bulk_modulus_gpa": 14.537, "shear_modulus_gpa": 9.425, "failures": [], "structure_from_the_learned_potential": {"cubic_cell_side_angstrom": 14.08, "positions_angstrom": {"Ge": [[4.944, 9.584, 0.329], [0.291, 7.709, 11.968], [10.417, 12.33, 3.285], [1.31, 8.838, 13.902], [9.945, 6.62, 2.086], [8.008, 6.904, 3.823], [8.864, 0.367, 2.51], [5.063, 7.424, 1.64], [5.725, 5.799, 3.5], [0.494, 13.557, 12.745], [12.484, 5.987, 1.75], [9.785, 12.514, 13.535], [12.825, 1.434, 12.81], [13.513, 10.233, 0.747], [12.617, 9.185, 10.905], [10.229, 9.044, 1.609], [6.972, 11.001, 0.55], [0.094, 2.143, 1.518], [8.609, 10.728, 2.39]], "S": [[10.127, 6.606, 11.168], [12.178, 5.069, 13.711], [4.587, 10.471, 10.044], [4.822, 7.896, 7.511], [6.652, 1.942, 10.1], [12.323, 0.04, 8.239], [0.279, 4.073, 11.268], [10.371, 4.953, 5.777], [13.663, 6.47, 5.556], [6.456, 13.893, 3.198], [10.804, 8.207, 5.966], [4.052, 10.984, 6.771], [2.615, 10.381, 12.828], [2.163, 4.007, 1.855], [8.346, 6.094, 0.126], [2.824, 5.927, 9.519], [8.051, 0.402, 0.295], [1.78, 7.2, 3.225], [3.374, 12.097, 1.813], [5.334, 8.21, 12.577], [7.406, 9.842, 5.981], [9.217, 3.331, 12.755], [1.226, 11.22, 4.103], [10.676, 11.381, 8.943], [3.429, 4.693, 12.757], [3.596, 1.397, 1.873], [6.882, 5.389, 11.166], [11.977, 6.107, 8.593], [9.41, 3.769, 9.224], [8.419, 6.907, 8.018], [13.146, 13.966, 4.461], [13.079, 11.15, 6.553], [5.957, 4.434, 8.115], [1.688, 13.547, 6.694], [5.323, 1.183, 6.952], [1.694, 8.986, 8.68], [6.047, 3.435, 0.382]], "Si": [[11.778, 6.384, 6.483], [11.94, 12.814, 9.902], [1.793, 1.279, 5.527], [4.069, 13.761, 0.658], [2.361, 4.385, 10.912], [3.757, 9.107, 11.489], [5.167, 2.51, 8.643], [9.919, 5.857, 9.136], [7.324, 3.917, 9.668], [7.402, 9.263, 3.874], [2.148, 7.763, 10.434], [2.645, 7.314, 1.215], [1.48, 12.745, 2.597], [3.706, 9.579, 8.343], [0.023, 4.497, 4.81], [0.002, 5.505, 12.876], [6.214, 3.59, 2.559], [8.095, 3.914, 0.389], [14.071, 12.541, 0.797], [11.466, 12.419, 7.221], [8.753, 5.357, 12.173], [9.179, 6.771, 5.954], [5.156, 1.608, 3.318], [6.368, 13.295, 0.993], [1.963, 5.354, 0.133], [4.046, 1.988, 5.407], [0.834, 0.755, 3.45], [0.226, 12.516, 5.48], [5.32, 9.395, 6.103], [1.953, 5.122, 3.656]], "Te": [[12.447, 3.562, 3.113], [8.804, 3.221, 2.748], [3.833, 4.585, 5.415], [12.389, 9.593, 3.019], [11.412, 9.921, 13.272], [4.833, 9.381, 3.579], [12.159, 0.183, 1.102], [9.509, 12.879, 5.761], [2.834, 2.303, 9.522], [3.078, 0.083, 12.477], [0.332, 2.985, 6.74], [7.868, 11.263, 12.219], [14.06, 11.682, 10.787], [10.649, 0.141, 11.515]]}}, "structure_relaxed_by_dft": {"cubic_cell_side_angstrom": 14.119, "positions_angstrom": {"Ge": [[4.889, 9.17, 0.735], [0.448, 7.8, 12.024], [10.357, 12.343, 3.258], [1.42, 8.888, 14.025], [10.412, 7.479, 2.241], [8.33, 7.115, 3.735], [8.689, 0.291, 2.409], [5.171, 7.105, 2.199], [6.181, 5.625, 4.046], [0.354, 13.547, 12.741], [12.688, 6.365, 1.476], [10.229, 11.746, 13.66], [12.708, 1.351, 12.675], [13.443, 10.117, 0.655], [13.071, 9.342, 10.636], [9.907, 9.708, 1.306], [6.735, 10.932, 0.775], [0.036, 2.273, 1.484], [8.296, 11.001, 2.691]], "S": [[10.052, 6.57, 11.119], [12.213, 5.181, 13.617], [4.93, 10.326, 10.343], [4.92, 7.904, 7.734], [6.603, 1.941, 9.963], [12.346, 0.019, 8.182], [0.281, 4.159, 11.225], [10.515, 5.09, 5.719], [13.82, 6.51, 5.712], [6.297, 13.908, 3.184], [10.988, 8.327, 6.19], [4.216, 11.056, 7.111], [2.817, 10.392, 12.983], [2.124, 4.088, 1.822], [8.307, 6.184, 14.1], [2.953, 5.951, 9.582], [7.907, 0.236, 0.228], [1.638, 7.275, 3.156], [3.279, 12.142, 1.78], [5.299, 7.934, 12.937], [7.47, 9.86, 6.236], [9.077, 3.353, 12.729], [1.166, 11.253, 4.009], [10.83, 11.335, 8.961], [3.408, 4.651, 12.793], [3.551, 1.458, 1.792], [6.805, 5.39, 11.025], [12.012, 6.013, 8.662], [9.371, 3.746, 9.128], [8.461, 6.905, 7.951], [13.087, 13.953, 4.36], [13.16, 11.16, 6.514], [5.934, 4.44, 7.984], [1.662, 13.597, 6.576], [5.194, 1.23, 6.84], [1.881, 9.093, 8.942], [6.021, 3.571, 0.484]], "Si": [[11.896, 6.445, 6.574], [12.029, 12.857, 9.87], [1.706, 1.278, 5.396], [3.954, 13.819, 0.636], [2.374, 4.413, 10.926], [3.942, 9.03, 11.748], [5.124, 2.548, 8.538], [9.915, 5.828, 9.103], [7.29, 3.926, 9.555], [7.401, 9.353, 4.119], [2.355, 7.754, 10.588], [2.797, 7.353, 1.282], [1.357, 12.766, 2.485], [3.919, 9.599, 8.63], [14.096, 4.594, 4.78], [0.011, 5.58, 12.834], [6.288, 3.627, 2.652], [8.071, 4.076, 0.344], [13.906, 12.499, 0.735], [11.546, 12.39, 7.227], [8.624, 5.386, 12.135], [9.348, 6.927, 5.944], [5.093, 1.654, 3.269], [6.227, 13.286, 0.979], [1.981, 5.449, 0.094], [3.93, 2.075, 5.313], [0.712, 0.753, 3.352], [0.187, 12.551, 5.395], [5.404, 9.442, 6.38], [1.882, 5.212, 3.604]], "Te": [[12.473, 3.942, 2.934], [8.86, 3.28, 2.642], [3.705, 4.659, 5.378], [12.144, 9.634, 2.959], [11.642, 9.515, 12.888], [4.805, 9.291, 3.918], [12.128, 0.264, 1.027], [9.569, 12.765, 5.792], [2.802, 2.359, 9.478], [2.902, 0.183, 12.538], [0.162, 2.913, 6.592], [7.997, 10.752, 12.623], [0.187, 11.874, 10.631], [10.676, 14.005, 11.572]]}}, "run_times": ["melt and quench on a learned NEP in LAMMPS, and an anneal on PET-MAD-S 1.6, 6 runs (100 atoms): 1,239 to 1,644 s each on 4 vCPUs (AMD EPYC, Intel Xeon).", "r²SCAN+rVV10 relaxation in VASP, 6 runs (100 atoms): 277 to 1,078 s each on 16 vCPUs (AMD EPYC, Intel Xeon).", "r²SCAN response to a field in VASP, 4 runs (100 atoms): 996 to 2,000 s each on 16 vCPUs (AMD EPYC, Intel Xeon).", "r²SCAN+rVV10 force constants in VASP, 4 runs (100 atoms): 442 to 683 s each on 16 vCPUs (AMD EPYC, Intel Xeon).", "r²SCAN+rVV10 elastic constants in VASP, 6 runs (100 atoms): 534 to 1,507 s each on 16 vCPUs (AMD EPYC, Intel Xeon).", "HSE06 levels in VASP, 4 runs (100 atoms): 109 to 172 s each on 16 vCPUs (AMD EPYC, Intel Xeon).", "r²SCAN optical spectrum in VASP, 4 runs (100 atoms): 328 to 408 s each on 16 vCPUs (AMD EPYC, Intel Xeon)."]}